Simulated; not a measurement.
{"formula": "Y2Co2Te", "space_group": "P6_3/mmc", "property": "relaxed structure and formation energy", "method": {"name": "r²SCAN", "program": "dft", "known_error": "On magnetic metals in our tests, it missed measured formation enthalpies by 0.08 eV per atom and volumes by 2% on average. Its competing phases and elements may have used any of our builds. Put on one zero, their energies agreed within 0.13 meV per atom in nine of ten, but about one magnetic run in fifty ended in another state."}, "notes": ["A learned potential took the relaxation's first steps, and DFT finished it. No distortion of lower symmetry was looked for, except any that an order of spins or orbitals brings, so the crystal may be unstable against one.", "The values with spin–orbit coupling rest on a further run, with no atom moved and the spins started along c. All the others leave it out.", "The hull is built from a list of measured and predicted phases of these elements, in the same method. Most of those were relaxed by a learned potential and then loosely by DFT, which in a few left the potential's cell as it was.", "In our tests the cohesive energies of 22 transition metals missed by 0.4 eV per atom on average, and a compound carries its elements' errors in proportion.", "The states at the Fermi level are averaged over about 0.1 eV.", "The formation energy is relative to hcp Y (ferromagnetic in r²SCAN, unlike the real metal; the moments lower that metal by about 40 meV per Y atom), ferromagnetic fcc Co (lower in r²SCAN than its usual form) and trigonal Te.", "Our list of phases has no other structure of this formula, so none was compared.", "r²SCAN can give a metal moments that are too large, or that the real one lacks, and can choose the wrong order."], "caution": "Some of these results are doubtful; see the notes after them.", "structure": {"cell": {"a": 3.988, "c": 16.23}, "sites": [["Y", "4e", 0, 0, 0.1169], ["Co", "4f", "1/3", "2/3", 0.5055], ["Te", "2c", "1/3", "2/3", 0.25]], "relaxed_in": "r²SCAN", "before_relaxation": {"source": "a calculated one, made by putting other elements into a structure from the Materials Project or the Crystallography Open Database and relaxing it with the learned potential PET-OMat", "space_group": "P6_3/mmc", "cell": {"a": 3.97, "c": 16.071}, "sites": [["Y", "4e", 0, 0, 0.1149], ["Co", "4f", "1/3", "2/3", 0.5021], ["Te", "2c", "1/3", "2/3", 0.25]]}}, "values": {"formation_energy_eV_per_atom": -0.736, "energy_above_hull_meV_per_atom": 0, "cohesive_energy_eV_per_atom": 4.73, "band_gap_eV": 0.0, "states_at_fermi_level_per_eV_per_atom": 0.36, "unenhanced_sommerfeld_coefficient_mJ_per_K2_per_mol_of_atoms": 0.86, "density_g_per_cm3": 6.29, "volume_Å3_per_atom": 22.35, "magnetic_order": "antiferromagnetic", "kind_of_order_is_decided_in_this_method": false, "net_moment_μB_per_formula_unit": 0.0, "formation_energy_with_spin_orbit_eV_per_atom": -0.733, "band_gap_with_spin_orbit_eV": 0.0, "states_at_fermi_level_with_spin_orbit_per_eV_per_atom": 0.36, "dimensions_of_bonding": 3, "is_polar": false, "nearest_neighbours_Å": {"Co–Co": 2.31, "Y–Co": 2.93, "Y–Te": 3.16}, "neighbours": {"Y": "6 Co (3 at 2.93 and 3 at 3.04 Å) and 3 Te at 3.16 Å", "Co": "3 Co at 2.31 Å and 6 Y (3 at 2.93 and 3 at 3.04 Å)", "Te": "6 Y at 3.16 Å [TeY₆ trigonal prism]"}, "shortest_distances_of_other_pairs_Å": {"Y–Y": 3.79}, "lowest_mixture_of_other_formulas": [{"formula": "Y3Co8", "space_group": "Im-3m", "share_of_atoms": 0.468, "formation_energy_eV_per_atom": -0.14, "structure_is_by_analogy": true}, {"formula": "Y6CoTe5", "space_group": "C2/m", "share_of_atoms": 0.42, "formation_energy_eV_per_atom": -1.369, "structure_is_by_analogy": true}, {"formula": "Y5Co2Te2", "space_group": "Cmcm", "share_of_atoms": 0.113, "formation_energy_eV_per_atom": -0.779, "structure_is_from": "the Materials Project"}], "energy_above_that_mixture_meV_per_atom": -8}, "notes_on_the_results": {"notes": ["Through its 3 Te, Y shares a face with 1 Y, and corners with 12 Y (Y–Te–Y 78 to 137°). That count leaves out Co.", "The relaxed crystal is itself among the listed phases, one built by analogy with a form of Y₂Co₂I.", "The magnetic order is undecided, since the lowest states are too close to rank with confidence."]}, "run_times": {"relaxation_and_ground_state": ["The learned potential PET-OMat, first guess at the structure, which DFT may not use (10 atoms): 10 s on 4 vCPUs (AMD EPYC).", "r²SCAN single point, 7 runs (10 atoms): from 10 s (300 k-points, light settings) to 36 s (300 k-points, spin-polarised, light settings) on 4 vCPUs (AMD EPYC), summing to 2.4 min.", "r²SCAN single point, 9 runs (spin-polarised): from 12 s (10 atoms, 576 k-points, light settings) to 1.7 min (40 atoms, 144 k-points, light settings) on 16 vCPUs (AMD EPYC), summing to 4.8 min.", "r²SCAN relaxation, 5 runs (spin-polarised): from 15 s (10 atoms, 300 k-points, 6 steps) to 77 s (20 atoms, 100 k-points, 7 steps) on 16 vCPUs (AMD EPYC), summing to 2.9 min.", "r²SCAN single point, 2 runs (10 atoms, 300 k-points, spin-polarised, light settings): 3.1 to 4.5 min each on 4 vCPUs (AMD EPYC).", "r²SCAN single point with band energies (10 atoms, 588 k-points, bands at 141 k-points, spin-polarised): 33 s on 16 vCPUs (AMD EPYC).", "r²SCAN single point with density of states (10 atoms, 128 k-points, 1,024-point k-mesh for the density of states, spin-polarised): 15 s on 16 vCPUs (AMD EPYC).", "r²SCAN+SOC single point with density of states (10 atoms, 128 k-points, 1,024-point k-mesh for the density of states): 47 s on 16 vCPUs (AMD EPYC).", "Together these used 3.2 vCPU-hours."]}}